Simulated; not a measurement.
{"formula": "CuInTe2", "space_group": "I-42d", "property": "the elastic constants, and the bulk, shear and Young's moduli", "method": {"name": "small strains, starting from the crystal as relaxed in PBE", "program": "our DFT code", "run_in": "PBE", "as_run": ["Our DFT code strained the relaxed crystal, in PBE."], "in_general": "The cell is strained slightly along each independent direction, its atoms are relaxed, and the elastic constants are read from the stresses, in the ground state's own method and magnetic order. The moduli are Hill's means for a dense polycrystal at 0 K. They say how a perfect crystal gives at first, and nothing of when it yields or breaks. Our DFT code, VASP or ABINIT gives the forces and stresses, and our own scripts fit the constants to them. Outside our DFT code they also relax the atoms, and they correct VASP's stress for its cutoff."}, "notes": ["Our DFT code strained the relaxed crystal, in PBE."], "structure": {"cell": {"a": 6.294, "c": 12.632}, "sites": [["Cu", "4a", 0, 0, 0], ["In", "4b", 0, 0, 0.5], ["Te", "8d", 0.2147, 0.25, 0.125]], "relaxed_in": "PBE", "starting_structure": "a measured one from the Crystallography Open Database"}, "values": {"bulk_modulus_in_GPa": 43, "shear_modulus_in_GPa": 19, "Young's_modulus_in_GPa": 51}, "notes_on_the_results": {"notes": ["Elastic constants in GPa (atoms relaxed under strains of about 2%, x along a and y in the plane of a and b): C₁₁ = 59.1, C₁₂ = 35.1, C₁₃ = 34.4, C₃₃ = 58.8, C₄₄ = 26.5, C₆₆ = 27.0.", "A polycrystal, by Hill's mean: bulk modulus 42.8 GPa, shear modulus 19.5 GPa, Young's modulus 50.7 GPa, Poisson's ratio 0.30."]}, "run_times": {"this_calculation": ["Our DFT code, PBE relaxation in a fixed cell for the elastic constants, 4 runs (8 atoms, 11×11×11 k-mesh): from 84 s to 5.6 min (both of those: 5 steps) on 16 vCPUs (Intel Xeon), summing to 13 min."]}}